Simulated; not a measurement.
{"formula": "BaMg5Si2", "space_group": "Immm", "property": "orbital make-up of the electronic states", "method": {"name": "r²SCAN, with Löwdin's projections of the states", "program": "our DFT code", "known_error": "In our tests on 61 crystals, our DFT code and VASP agreed within 0.05 eV on a centre and 1 point on a share nine times in ten, but another choice of orbitals often changes a share by 10 to 60% of itself, and typically moves a centre by 0.1 eV, or by 0.3 for an early metal's d and 0.7 for a metal's p."}, "notes": ["Our DFT code projects the states on free atoms' orbitals, made orthogonal by Löwdin's method, and our own script averages over energy, so counts and shares are approximate.", "A shell's centre is the mean energy of the middle 80% of its filled states, over all its element's atoms, and its marks are the means around their 10% and 90% points. Its count includes its share of the bonds, so a formally empty shell has one too.", "Energies are from the Fermi level, and states are counted down to −17 eV. A shell may have gaps between its marks, so its centre is a mean and needn't be a level. Weight in a distant band can pull a mark far out, and the centre too.", "Densities of states are of both spins, and are converged to about 5%, except beside narrow peaks and in dips. Those at the Fermi level are averaged over about 0.1 eV, so beside a steep edge they take in its tail.", "The empty d shell of Ba is projected on for the shares, and not for the counts.", "The d shell of Ba is wide enough to take in part of the neighbours' states, so its weight at the Fermi level can be too high.", "These states are calculated without spin–orbit coupling, which would split Ba 5p."], "caution": "Some of these results are doubtful; see the notes after them.", "values": {"filled_shells": {"Ba 5p": {"electrons_per_atom": 6.0, "centre_eV": -14.1, "lower_mark_eV": -14.2, "upper_mark_eV": -13.9}, "Si 3p": {"electrons_per_atom": 4.4, "centre_eV": -2.6, "lower_mark_eV": -4.6, "upper_mark_eV": -1.0}}, "states_at_the_fermi_level_per_eV_per_atom": 0.22, "mean_states_per_eV_per_atom_in_ranges_from_the_fermi_level": {"−1.5 to 0 eV": 0.33, "−0.3 to 0 eV": 0.2, "0 to 0.3 eV": 0.15, "0 to 1.5 eV": 0.42}, "shares_at_the_fermi_level_percent": {"Si 3p": 27, "Ba 5d": 24, "the rest": 48}, "states_at_the_fermi_level_per_eV_per_atom_of_its_element": {"Ba 5d": 0.43, "Si 3p": 0.24}}, "structure": {"cell": {"a": 4.369, "b": 8.048, "c": 10.861}, "sites": [["Ba", "2a", 0, 0, 0], ["Mg", "2d", 0.5, 0, 0.5], ["Mg", "8l", 0, 0.1839, 0.3476], ["Si", "4j", 0.5, 0, 0.2501]], "relaxed_in": "r²SCAN", "starting_structure": "a calculated one from the Alexandria database"}, "ground_state": {"method": "r²SCAN", "program": "our DFT code", "energy_above_hull_meV_per_atom": 20, "magnetic_order": "none"}, "notes_on_the_results": {"notes": ["Within 1.5 eV of the Fermi level the density of states, per eV and atom and averaged over about 0.1 eV, is highest (0.64) at the upper end of that range. Within 1.5 eV of the Fermi level it is lowest (0.14) at +0.15 eV.", "The rest of the states lies in shells that aren't named, such as most elements' outer s, or in no orbital, as between the atoms. At the Fermi level it is so large that the named shells are a poor description. Most metals' empty p shells aren't projected on, so their neighbours' counts and shares take in part of that weight."]}, "run_times": {"this_property": ["Our DFT code, r²SCAN single point with density of states, 2 runs (8 atoms, 9×9×9 k-mesh, 17×17×17 k-mesh for the density of states): 28 to 39 s each on 16 vCPUs (AMD EPYC).", "Of these, the runs added for the analysis of the shells (methods run: r²SCAN) used 10 vCPU-minutes.", "Of these, the runs added for the analysis of the Fermi level (methods run: r²SCAN) used 7.5 vCPU-minutes.", "A calculation may also rest on runs that weren't added for it."]}}